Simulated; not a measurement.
{"formula": "La4PtAgAu2", "space_group": "R-3m", "property": "relaxed structure and formation energy", "method": {"name": "r²SCAN", "program": "dft", "known_error": "On alloys and other crystals with few anions or none in our tests, it missed measured formation enthalpies by 0.05 eV per atom and volumes by 1.5% on average. Its competing phases and elements may have used any of our builds. Put on one zero, their energies agreed within 0.13 meV per atom in nine of ten, but about one magnetic run in fifty ended in another state."}, "notes": ["A learned potential took the relaxation's first steps, and DFT finished it. No distortion of lower symmetry was looked for, except any that an order of spins or orbitals brings, so the crystal may be unstable against one.", "The values with spin–orbit coupling rest on a further run, with no atom moved. All the others leave it out.", "The hull is built from a list of measured and predicted phases of these elements, in the same method. Most of those were relaxed by a learned potential and then loosely by DFT, which in a few left the potential's cell as it was.", "In our tests the cohesive energies of 22 transition metals missed by 0.4 eV per atom on average, and a compound carries its elements' errors in proportion.", "The states at the Fermi level are averaged over about 0.1 eV.", "A label such as La1 counts that element's sites, in the structure's order.", "The formation energy is relative to double hcp La, fcc Pt, fcc Ag and fcc Au.", "Our list of phases has no other structure of this formula, so none was compared."], "structure": {"cell": {"a": 5.306, "c": 26.001}, "sites": [["La", "6c", 0, 0, 0.1183], ["La", "6c", 0, 0, 0.3681], ["Pt", "3a", 0, 0, 0], ["Ag", "3b", 0, 0, 0.5], ["Au", "6c", 0, 0, 0.2395]], "relaxed_in": "r²SCAN", "before_relaxation": {"source": "a calculated one from the Alexandria database", "space_group": "R-3m", "cell": {"a": 5.343, "c": 25.82}, "sites": [["La", "6c", 0, 0, 0.1183], ["La", "6c", 0, 0, 0.3684], ["Pt", "3a", 0, 0, 0], ["Ag", "3b", 0, 0, 0.5], ["Au", "6c", 0, 0, 0.2406]]}}, "values": {"formation_energy_eV_per_atom": -0.786, "energy_above_hull_meV_per_atom": 60, "cohesive_energy_eV_per_atom": 4.68, "band_gap_eV": 0.0, "states_at_fermi_level_per_eV_per_atom": 0.86, "unenhanced_sommerfeld_coefficient_mJ_per_K2_per_mol_of_atoms": 2.02, "density_g_per_cm3": 9.84, "volume_Å3_per_atom": 26.42, "magnetic_order": "none", "formation_energy_with_spin_orbit_eV_per_atom": -0.789, "band_gap_with_spin_orbit_eV": 0.0, "states_at_fermi_level_with_spin_orbit_per_eV_per_atom": 0.83, "dimensions_of_bonding": 3, "is_polar": false, "nearest_neighbours_Å": {"La–Pt": 3.08, "La–Au": 3.13, "La–Ag": 3.31}, "neighbours": {"La1": "1 Pt at 3.08 Å, 4 Au (3 at 3.13 and 1 at 3.15 Å), 3 Ag at 3.31 Å and 6 La (3 at 3.76 and 3 at 3.96 Å)", "La2": "3 Pt at 3.19 Å, 4 Au (1 at 3.35 and 3 at 3.43 Å), 1 Ag at 3.43 Å and 6 La (3 at 3.56 and 3 at 3.76 Å)", "Pt": "8 La (2 at 3.08 and 6 at 3.19 Å) [cube]", "Ag": "8 La (6 at 3.31 and 2 at 3.43 Å) and 6 Au at 3.60 Å", "Au": "8 La at 3.13 to 3.43 Å and 3 Ag at 3.60 Å"}, "shortest_distances_of_other_pairs_Å": {"Pt–Au": 3.92}, "lowest_mixture_of_other_formulas": [{"formula": "LaAu", "space_group": "Cmcm", "share_of_atoms": 0.5, "formation_energy_eV_per_atom": -0.9, "structure_is_from": "the Materials Project"}, {"formula": "La2PtAg", "space_group": "P2_1/m", "share_of_atoms": 0.5, "formation_energy_eV_per_atom": -0.792, "structure_is_by_analogy": true}], "energy_above_that_mixture_meV_per_atom": 60}, "notes_on_the_results": {"notes": ["No lower state came from starting with parallel or opposed spins."]}, "run_times": {"relaxation_and_ground_state": ["The learned potential PET-MAD, first guess at the structure, which DFT may not use (8 atoms): 9 s on 4 vCPUs (AMD EPYC).", "r²SCAN single point, 13 runs (8 atoms): from 10 s (196 k-points, light settings) to 26 s (196 k-points, spin-polarised, light settings) on 4 vCPUs (AMD EPYC), summing to 3.9 min.", "r²SCAN single point, 3 runs (16 atoms, 98 k-points, spin-polarised, light settings): 13 to 15 s each on 16 vCPUs (AMD EPYC), summing to 42 s.", "r²SCAN relaxation (8 atoms, 196 k-points, 5 steps): 26 s on 4 vCPUs (AMD EPYC).", "r²SCAN single point with band energies (8 atoms, 256 k-points, bands at 150 k-points): 9 s on 16 vCPUs (AMD EPYC).", "r²SCAN single point with density of states (8 atoms, 108 k-points, 864-point k-mesh for the density of states): 21 s on 4 vCPUs (AMD EPYC).", "r²SCAN+SOC single point with density of states (8 atoms, 108 k-points, 864-point k-mesh for the density of states): 23 s on 16 vCPUs (AMD EPYC).", "Together these used 39 vCPU-minutes."]}}